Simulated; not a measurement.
{"formula": "WMnRh2", "space_group": "P4/mmm", "property": "orbital make-up of the electronic states", "method": {"name": "r²SCAN, with Löwdin's projections of the states", "program": "our DFT code", "known_error": "In our tests on 61 crystals, our DFT code and VASP agreed within 0.05 eV on a centre and 1 point on a share nine times in ten, but another choice of orbitals often changes a share by 10 to 60% of itself, and typically moves a centre by 0.1 eV, or by 0.3 for an early metal's d and 0.7 for a metal's p."}, "notes": ["Our DFT code projects the states on free atoms' orbitals, made orthogonal by Löwdin's method, and our own script averages over energy, so counts and shares are approximate.", "A shell's centre is the mean energy of the middle 80% of its filled states, over all its element's atoms, and its marks are the means around their 10% and 90% points. Its count includes its share of the bonds, so a formally empty shell has one too.", "Energies are from the Fermi level, and states are counted down to −12 eV, or −17 for W 5d. A shell may have gaps between its marks, so its centre is a mean and needn't be a level. Weight in a distant band can pull a mark far out, and the centre too.", "Densities of states are of both spins, and are converged to about 5%, except beside narrow peaks and in dips. Those at the Fermi level are averaged over about 0.1 eV, so beside a steep edge they take in its tail.", "The rest of the states lies in shells that aren't named, such as most elements' outer s, or in no orbital, as between the atoms. Most metals' empty p shells aren't projected on, so their neighbours' counts and shares take in part of that weight.", "These states are calculated without spin–orbit coupling, which would split W 5d.", "The remaining notes are on the crystal's structure and ground state.", "r²SCAN can give a metal moments that are too large, or that the real one lacks, and can choose the wrong order."], "structure": {"cell": {"a": 3.879, "c": 3.735}, "sites": [["W", "1a", 0, 0, 0], ["Mn", "1c", 0.5, 0.5, 0], ["Rh", "2e", 0, 0.5, 0.5]], "relaxed_in": "r²SCAN", "starting_structure": "a calculated one from the Alexandria database"}, "values": {"filled_shells": {"W 5d": {"electrons_per_atom": 4.8, "centre_eV": -3.26, "lower_mark_eV": -5.5, "upper_mark_eV": -0.7}, "Mn 3d": {"electrons_per_atom": 5.6, "centre_eV": -2.67, "lower_mark_eV": -4.9, "upper_mark_eV": -0.7}, "Rh 4d": {"electrons_per_atom": 8.3, "centre_eV": -3.2, "lower_mark_eV": -5.3, "upper_mark_eV": -1.0}}, "states_at_the_fermi_level_per_eV_per_atom": 0.77, "mean_states_per_eV_per_atom_in_ranges_from_the_fermi_level": {"−1.5 to 0 eV": 0.93, "−0.3 to 0 eV": 0.89, "0 to 0.3 eV": 0.59, "0 to 1.5 eV": 0.8}, "shares_at_the_fermi_level_percent": {"Rh 4d": 36, "Mn 3d": 28, "W 5d": 24, "the rest": 13}, "states_at_the_fermi_level_per_eV_per_atom_of_its_element": {"W 5d": 0.73, "Mn 3d": 0.85, "Rh 4d": 0.55}}, "ground_state": {"method": "r²SCAN", "program": "our DFT code", "energy_above_hull_meV_per_atom": 131, "magnetic_order": "ferrimagnetic"}, "notes_on_the_results": {"notes": ["Within 1.5 eV of the Fermi level the density of states, per eV and atom and averaged over about 0.1 eV, is highest (1.23) at +1.10 eV. Within 1.5 eV of the Fermi level it is lowest (0.39) at +0.40 eV."]}, "run_times": {"this_property": ["Our DFT code, r²SCAN single point with density of states (4 atoms, 810 k-points, 5,202-point k-mesh for the density of states, spin-polarised): 57 s on 4 vCPUs (AMD EPYC)."]}}